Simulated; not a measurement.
{"formula": "C16H15NO3S2", "space_group": "P-1", "property": "point defect", "of": {"defect": "C vacancy", "site": ["C", "2i", 0.0838, 0.7071, 0.5193]}, "method": {"name": "DD-RSH-CAM supercell at one k-point, with the atoms held where r²SCAN+rVV10 left them after a search in PBEsol, and corrected for its size", "program": "VASP 6.6.1, with our DFT code for the band gap and the permittivities, and pydefect 0.10.1 for the correction"}, "notes": ["Only the nearest neighbours are listed, so longer bonds may be left out.", "In our tests on nine oxides of Zn, Cd or main-group metals, DD-RSH-CAM's gap was always wider than the measured one, by 0.7 eV on average. So this gap may be too wide, and levels may lie nearer one edge or both than is given.", "The remaining notes are on the crystal's structure and ground state.", "In a crystal of molecules, the gap in r²SCAN+rVV10 was typically 35 to 45% narrower than by G₀W₀ in our tests."], "values": {"host_band_gap_eV": 4.84, "stable_charges": [0], "transition_levels": []}, "structure": {"cell": {"a": 8.601, "b": 9.143, "c": 11.012, "alpha": 105.73, "beta": 92.1, "gamma": 111.53}, "sites": [["C", "2i", 0.0003, 0.1429, 0.1367], ["C", "2i", 0.077, 0.3285, 0.5622], ["C", "2i", 0.0824, 0.3418, 0.6922], ["C", "2i", 0.0838, 0.7071, 0.5193], ["C", "2i", 0.154, 0.9687, 0.852], ["C", "2i", 0.1641, 0.1563, 0.1818], ["C", "2i", 0.2247, 0.3454, 0.5083], ["C", "2i", 0.2303, 0.3688, 0.766], ["C", "2i", 0.2428, 0.8203, 0.9587], ["C", "2i", 0.292, 0.9473, 0.9064], ["C", "2i", 0.3254, 0.2574, 0.1756], ["C", "2i", 0.3409, 0.0897, 0.2846], ["C", "2i", 0.3729, 0.37, 0.5802], ["C", "2i", 0.3746, 0.3807, 0.7087], ["C", "2i", 0.3797, -0.0052, 0.3613], ["C", "2i", 0.439, 0.2148, 0.2423], ["H", "2i", 0.0302, 0.6673, 0.2639], ["H", "2i", 0.0587, 0.6507, 0.5959], ["H", "2i", 0.1484, 0.8405, 0.5656], ["H", "2i", 0.165, 0.0624, 0.8064], ["H", "2i", 0.1698, 0.665, 0.4632], ["H", "2i", 0.2237, 0.3407, 0.4088], ["H", "2i", 0.2329, 0.3802, 0.8669], ["H", "2i", 0.3196, 0.7756, 0.0062], ["H", "2i", 0.323, 0.8621, 0.3128], ["H", "2i", 0.3328, 0.0176, 0.4528], ["H", "2i", 0.4288, 0.361, 0.0362], ["H", "2i", 0.4227, 0.0219, 0.9059], ["H", "2i", 0.4247, 0.7314, 0.7442], ["H", "2i", 0.4867, 0.3813, 0.5378], ["H", "2i", 0.4837, 0.967, 0.6197], ["O", "2i", 0.1734, 0.0529, 0.2481], ["O", "2i", 0.313, 0.5892, 0.2827], ["O", "2i", 0.4665, 0.6643, 0.1068], ["N", "2i", 0.3635, 0.3777, 0.1113], ["S", "2i", 0.0274, 0.7259, 0.9417], ["S", "2i", 0.433, 0.5728, 0.1983]], "relaxed_in": "r²SCAN+rVV10", "starting_structure": "a measured one from the Crystallography Open Database"}, "ground_state": {"method": "r²SCAN+rVV10", "program": "our DFT code", "energy_above_hull_meV_per_atom": 228, "magnetic_order": "none"}, "notes_on_the_results": {"notes": ["Charges from +2 to −2 were calculated, in a supercell of 74 atoms whose images lie 8.6 Å apart. There, at one mean-value k-point, away from Γ, VASP relaxed 16 defect structures with PBEsol, and then, with r²SCAN+rVV10, the best at each charge that the defect held. A relaxation stops, often at its first step in the second functional, once it is predicted to gain under 4 meV more in the first or 8 meV in the second, and that gain is counted. One that runs out of steps may have up to 50 meV left. The size correction (after Kumagai and Oba) uses a static permittivity of 2.7 to 3.9 by axis. Of three sites it is on the one that is lowest at a charge of 0, by 0.38 and 2.20 eV in PBEsol. Its other charges were started only there, and on another site its levels may differ. Of the 16 sites that C has, only three were calculated.", "VASP then ran DD-RSH-CAM on two of the defect's structures and on the perfect cell, with the atoms held. Those are the states that were stable in r²SCAN or might become so, and the hybrid hasn't tested any other charge. The valence-band top is the perfect cell's highest level, moved by r²SCAN's step from its k-point to the true top, and the gap of 4.8 eV is DD-RSH-CAM's by our DFT code. DD-RSH-CAM's share of exact exchange falls from 100% at short range to 35% at long range, which is the inverse of the crystal's electronic permittivity, and is half way between at 0.4 Å.", "The defect is neutral at every Fermi level, with no level found in the gap. No positive state was found to be stable in the gap. No negative state was found to be stable in the gap (though the crossing (0/−2) lies only 0.28 eV inside the conduction band).", "Counting from the valence-band top, the study from r²SCAN+rVV10's energies, in HSE06's gap of 3.3 eV, has no level in the gap.", "At a charge of 0, one H atom nearby moves 1.9 Å, into the empty site, and then has 1 H at 0.76 Å, while 2 other H atoms move 1.0 Å, and 4 atoms have between them formed 1 H–H bond of 0.76 Å and 1 C–H bond of 1.09 Å.", "The remaining notes are on the crystal's structure and ground state.", "Its volume ends 7% smaller than in the measured structure from which it began. The calculation leaves out thermal and zero-point expansion."], "on_the_method": {"known_error": "This sort of defect wasn't checked systematically, but donors' levels deeper than 0.1 eV were 0.4 eV from measured ones on average, and anion vacancies' 0.2 eV."}}, "run_times": {"this_property": ["Our DFT code, r²SCAN DFPT permittivity and Born charges with their ground state (74 atoms, 24 k-points, further k-points of its own for the field's response): 1.7 min on 16 vCPUs (Intel Xeon).", "Our DFT code, RPA@r²SCAN dielectric matrix at one q-point with its ground state (74 atoms, 1 k-point, 3,197 empty bands, 100 eV screening cutoff): 5.0 min on 16 vCPUs (Intel Xeon).", "Our DFT code, DD-RSH-CAM single point (74 atoms, 12 k-points): 4.1 min on 32 vCPUs (Intel Xeon).", "Our DFT code, DD-RSH-CAM's screened stand-in single point with band energies (74 atoms, 12 k-points, bands at 3 k-points): 6.8 min on 32 vCPUs (Intel Xeon).", "Our DFT code, r²SCAN single point, 2 runs (74 atoms): 18 s (18 k-points) and 26 s (60 k-points) on 16 vCPUs.", "Our DFT code, r²SCAN single point with band energies, 4 runs (74 atoms): from 20 s (18 k-points, bands at 15 k-points) to 56 s (18 k-points, bands at 70 k-points) on 16 vCPUs (Intel Xeon), summing to 2.3 min.", "Our DFT code, HSE06 single point with band energies (74 atoms, 12 k-points, bands at 3 k-points): 5.6 min on 32 vCPUs (Intel Xeon).", "Our DFT code, r²SCAN DFPT Γ-point phonons, permittivity and Born charges with their ground state (74 atoms, 24 k-points, further k-points of its own for the field's response): 7.0 min on 16 vCPUs (Intel Xeon).", "pydefect, finite-size charge corrections, 13 runs: 2 to 3 s each on 4 vCPUs, summing to 27 s.", "Its runs, timed or not, include those on the perfect crystal, and the semilocal search for the defect's structures."]}}